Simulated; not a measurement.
{"formula": "Zr2Pd2InSb", "space_group": "I-42d", "property": "large polarons", "method": {"name": "r²SCAN, by Fröhlich's model and Feynman's solution of it, from the band masses, the Born charges and the vibrations at Γ", "program": "dft", "known_error": "In our tests on six simple semiconductors and halides, the electrons' coupling lay within 20% of the value that follows from measurements in five (listed by Devreese, arXiv:cond-mat/0004497) and was half of it in CuCl (whose measured phonon we took from memory), and holes, edges of d or f bands and compounds of Pb, Bi or Po weren't tested."}, "notes": ["Spin–orbit coupling is left out. Where an edge is made of the levels of In or Sb, other than s levels, it can change that carrier's mass severalfold, and the other values change with the mass.", "Masses are in electron masses, at the polar phonons' energy from each band edge, and α is the Fröhlich coupling. The model leaves out short-range forces, which can trap a carrier whatever its α.", "Here k is in the reciprocal vectors of the cell that is given.", "The remaining notes are on the crystal's structure and ground state.", "In an intermetallic compound, boride, carbide or silicide of a transition metal, the gap in r²SCAN can be too wide as well as too narrow."], "caution": "Some of these results are doubtful; see the notes after them.", "values": {"electron_frohlich_coupling": null, "electron_polaron_binding_meV": null, "electron_polaron_mass_m_e": null, "hole_frohlich_coupling": 0.22, "hole_polaron_binding_meV": 5.7, "hole_polaron_mass_m_e": 1.1, "mean_longitudinal_polar_phonon_meV": 26}, "structure": {"cell": {"a": 6.351, "c": 12.755}, "sites": [["Zr", "8c", 0, 0, 0.2455], ["Pd", "8d", 0.2559, 0.25, 0.125], ["In", "4a", 0, 0, 0], ["Sb", "4b", 0, 0, 0.5]], "relaxed_in": "r²SCAN", "starting_structure": "a calculated one from the Open Quantum Materials Database"}, "ground_state": {"method": "r²SCAN", "program": "dft", "energy_above_hull_meV_per_atom": 0, "magnetic_order": "none"}, "notes_on_the_results": {"notes": ["ε∞ is 19.67 and ε₀ is 23.8, and 1/ε∞ − 1/ε₀, as a mean over directions, is 0.00885. The longitudinal polar modes that screen most lie at about 26 meV.", "Electrons, at Γ: the conductivity mass is 0.56, and α uses ⟨√m⟩² = 0.61. Summed over the polar modes, α is 0.16, and with a mean phonon of 26 meV the length √(ħ/2mω) is 15.5 Å. The polaron is bound by 4.1 meV, and its mass is 0.58. With the band's anisotropy, the coupling is taken to add to the polaron's mass as α = 0.17 would in a round band. By direction and band, the masses run from about 0.42 to 1.5 or more, so one mass stands for them only roughly. None of these numbers for the electrons counts as a value, since in r²SCAN another valley at a point near k = (0.11, 0, 1), or a flat stretch of the band, lies within 0.05 eV of their edge, and the model leaves that out.", "Holes, at Γ: the conductivity mass is 1.1, and α uses ⟨√m⟩² = 1.2, over 3 bands. Summed over the polar modes, α is 0.22, and with a mean phonon of 26 meV the length √(ħ/2mω) is 11.1 Å. The polaron is bound by 5.7 meV, and its mass is 1.1. With the band's anisotropy, the coupling is taken to add to the polaron's mass as α = 0.24 would in a round band. By direction and band, the masses run from about 0.34 to 6.1 or more, so one mass stands for them only roughly. Another valley at the zone-boundary point k = (0, 0, 1), 0.11 eV further from the gap, is left out.", "With so narrow a calculated gap, ε∞ and a light band's mass can be far off, and the polarons' values with them."]}, "run_times": {"this_property": ["r²SCAN DFPT Γ-point phonons, permittivity and Born charges with their ground state (12 atoms, 147 k-points, 8×8×8 k-mesh for the density and further k-points of its own for the field's response): 3.5 min on 16 vCPUs (AMD EPYC).", "r²SCAN single point with band energies, 5 runs (12 atoms, 5×5×5 k-mesh): from 6 s (bands at 3 k-points) to 17 s (bands at 49 k-points) on 4 vCPUs (AMD EPYC), summing to 51 s.", "Together these used 59 vCPU-minutes."]}}